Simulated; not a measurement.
{"formula": "Rb10Te4Se", "space_group": "I4/m", "property": "Bader charges", "method": {"name": "r²SCAN+rVV10, with Bader's analysis of the density", "program": "our DFT code", "known_error": "In our tests on over 100 crystals, our DFT code's and VASP's mean charges of an element differed by 0.01 e in the median, and by about 0.3 e at most, in perchlorates, where our DFT code's match a calculation with all the electrons."}, "notes": ["A Bader charge is not an oxidation state: in a salt it's usually smaller, and in an alloy it also counts how the atoms share the space.", "Our own script averages the atoms' charges, and gives any maximum of the density on a bond between two like atoms of a non-metal or metalloid to those atoms.", "The values leave out spin–orbit coupling.", "The remaining notes are on the crystal's structure and ground state.", "The gap in r²SCAN+rVV10 is typically 20 to 30% too narrow, by our tests.", "With spin–orbit coupling a gap in r²SCAN+rVV10 is usually too narrow, so it needn't be nearer the real one than the gap without."], "structure": {"cell": {"a": 13.238, "c": 8.379}, "sites": [["Rb", "4d", 0, 0.5, 0.25], ["Rb", "16i", 0.0971, 0.194, 0.2416], ["Te", "8h", 0.2022, 0.3993, 0], ["Se", "2a", 0, 0, 0]], "relaxed_in": "r²SCAN+rVV10", "starting_structure": "a calculated one from the Alexandria database"}, "values": {"mean_charges_e": {"Rb": 0.76, "Te": -1.51, "Se": -1.54}, "mean_basin_volumes_Å3": {"Rb": 32.9, "Te": 69.2, "Se": 56.0}}, "ground_state": {"method": "r²SCAN+rVV10", "program": "our DFT code", "energy_above_hull_meV_per_atom": 10, "magnetic_order": "none"}, "notes_on_the_results": {"notes": ["The basins leave out 10% of the cell, where the density is under 0.001 electrons per bohr³."]}, "run_times": {"this_property": ["Our DFT code, r²SCAN+rVV10 single point with Bader charges (15 atoms, 48 k-points): 2.1 min on 4 vCPUs (Intel Xeon)."]}}